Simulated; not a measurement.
{"formula": "Ca3MgO4", "space_group": "P4/mmm", "property": "band gap", "method": {"name": "HSE06, without phonons or spin–orbit coupling, but for the values that name the coupling", "program": "dft", "known_error": "In our tests on four oxides of alkali or alkaline-earth metals to which it gave over 4 eV, HSE06 was 1.0 to 1.7 eV narrower than the measured band gap."}, "notes": ["In hindsight, the tests on four oxides probably overstate HSE06's error by about a fifth, since for Li₂O and CaO they set its indirect gap against a measured one that is probably direct. With its direct gaps for those two, HSE06 is about 0.8 to 1.35 eV too narrow."], "structure": {"cell": {"a": 3.323, "c": 9.293}, "sites": [["Ca", "1a", 0, 0, 0], ["Ca", "2h", 0.5, 0.5, 0.2602], ["Mg", "1b", 0, 0, 0.5], ["O", "1c", 0.5, 0.5, 0], ["O", "1d", 0.5, 0.5, 0.5], ["O", "2g", 0, 0, 0.2668]], "relaxed_in": "r²SCAN", "starting_structure": "a calculated one from the Alexandria database"}, "values": {"band_gap_eV": 5.51, "gap_type": "direct", "valence_top_at": "Γ", "conduction_bottom_at": "Γ", "least_direct_gap_eV": 5.51, "band_gap_with_spin_orbit_eV": 5.49}, "ground_state": {"method": "r²SCAN", "program": "dft", "energy_above_hull_meV_per_atom": 90, "band_gap_eV": 4.39, "magnetic_order": "none"}, "notes_on_the_results": {"notes": ["The gap with spin–orbit coupling is HSE06's, less the 0.02 eV that the coupling takes from the gap in r²SCAN on this structure."]}, "run_times": {"this_property": ["HSE06 single point with band energies (8 atoms, 50 k-points, bands at 5 k-points): 9 s on 16 vCPUs (AMD EPYC).", "r²SCAN+SOC single point with band energies (8 atoms, 100 k-points, with a search for the band edges over many further k-points): 7 s on 16 vCPUs (AMD EPYC).", "Together these used 4.3 vCPU-minutes.", "Of these, the runs added for a study of the band edges with spin–orbit coupling (methods run: r²SCAN+SOC) used 1.9 vCPU-minutes.", "A calculation may also rest on runs that weren't added for it."]}}